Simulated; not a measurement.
{"formula": "Sr2ZnSbAs", "space_group": "Cmc2_1", "property": "Pockels effect", "method": {"name": "r²SCAN perturbation theory for χ⁽²⁾, the Raman tensors and the Born charges, and r²SCAN+rVV10 finite displacements for the vibrations at Γ, in a clamped cell at 0 K and at low optical frequency", "program": "The DFT code, with our own scripts for combining those by Veithen, Gonze and Ghosez's formula", "known_error": "The error of these figures isn't known, since our tests against measurement counted no such run."}, "notes": ["The values leave out spin–orbit coupling."], "caution": "Some of these results are doubtful; see the notes after them.", "structure": {"cell": {"a": 4.46, "b": 16.571, "c": 7.904}, "sites": [["Sr", "4a", 0, 0.0339, 0], ["Sr", "4a", 0, 0.2193, 0.3568], ["Zn", "4a", 0, 0.409, 0.1536], ["Sb", "4a", 0, 0.429, 0.7935], ["As", "4a", 0, 0.1625, 0.728]], "relaxed_in": "r²SCAN+rVV10", "starting_structure": "a calculated one from the Open Quantum Materials Database"}, "values": {"largest_r_pm_per_V": null, "largest_n3r_pm_per_V": null, "largest_n3r_over_the_permittivity_along_the_field_pm_per_V": null}, "ground_state": {"method": "r²SCAN+rVV10", "program": "dft", "energy_above_hull_meV_per_atom": 23, "magnetic_order": "none"}, "notes_on_the_results": {"notes": ["This run failed a check, so its figures are only in these notes, as calculated, and aren't given as values. In r²SCAN+rVV10 the least direct gap is only 0.48 eV, under our limit of 0.7 eV, below which a response of third order depends strongly on the gap, and may not be converged.", "The electrons' response keeps r²SCAN's own gap, which is about 0.5 eV on its k-mesh, though a mesh can miss the band edges. The cell is clamped, as above its acoustic resonances, so the part that a piezoelectric strain adds is left out.", "r in pm/V, with its electrons' and its ions' parts in brackets, and x, y and z along a, b and c: r₂₃ = −1.96 (−0.98, −0.98), r₅₁ = +1.83 (+1.69, +0.14), r₄₂ = −1.78 (−0.96, −0.82), r₃₃ = +1.54 (+3.84, −2.30), r₁₃ = +1.17 (+1.70, −0.53), and symmetry gives the rest.", "The largest coefficient for any polarisation of the light and direction of the field is 2.28 pm/V, for light polarised at θ = 43° from z and φ = 0° from x, and a field at θ = 53° from z and φ = 0° from x. The clamped permittivity along that field is 16.5.", "Of that coefficient, taken as positive, the electrons give +3.06 pm/V and the ions −0.78. The ions' largest parts come from the vibrations at 148 cm⁻¹ (−0.48 pm/V, with its kinetic energy 56% on Sr and 35% on Sb), 161 cm⁻¹ (−0.36 pm/V, with 62% on As, 21% on Zn and 16% on Sr) and 54 cm⁻¹ (−0.32 pm/V, with 46% on Sr, 40% on Sb and 11% on As).", "The electrons' refractive index n at low frequency is 3.194 for light polarised along a, 3.159 along b and 3.197 along c. A field E changes the refractive index n by −n³rE/2.", "The product n³r reaches 74.5 pm/V, for about the same light and field as r.", "The ratio of n³r to the clamped permittivity along the field reaches 4.51 pm/V, for about the same light and field as r.", "The remaining notes are on the crystal's structure and ground state.", "In r²SCAN+rVV10, a gap as narrow as this crystal's is often half the real one, or less."]}, "run_times": {"this_property": ["r²SCAN DFPT Raman tensors and χ⁽²⁾ with their ground state (10 atoms, 75 k-points, 726-point k-mesh for the density and further k-points of its own for the field's response): 23 min on 16 vCPUs (Intel Xeon).", "r²SCAN+rVV10 finite-difference Γ-point phonons with their ground state (10 atoms, 160 k-points): 6.2 min on 16 vCPUs (Intel Xeon).", "r²SCAN DFPT permittivity and Born charges with their ground state (10 atoms, 160 k-points, further k-points of its own for the field's response): 45 s on 16 vCPUs (AMD EPYC).", "Together these used 8.0 vCPU-hours."]}}